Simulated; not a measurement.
{"material": "Fd-3m PrMg₂(111) on Fd-3m Bi₂Ru₂O₇(111)", "family": "joints between two conductors", "design": {"substrate": "Bi2Ru2O7", "film": "PrMg2", "fit": 1}, "method": "One abrupt interface between two stoichiometric slabs in vacuum, at 0 K, with the film strained to the substrate. Indices are on the axes of each space group's standard setting. Each crystal was relaxed beforehand in r²SCAN+rVV10 in VASP. The learned potential PET-MAD ranked its faces and endings, and with D3 chose the arrangement, and but for magnetic metals and some other magnets set the film's thinning and inner displacements and each slab's far face, which DFT holds as they are. r²SCAN+rVV10 in our DFT code (PAW, 480 eV, dipole correction) relaxed up to 6 Å on each side of the interface, and the same atoms of each slab alone, for up to three pairs of endings. The values are those of the pair with the highest work of separation less the cost of its two cuts, which is the potential's less what the bare slabs gain in DFT.", "check_against_measurements": {"summary": "The works were compared with published values for 30 pairs. The 6 pairs of solid elements, whose values rest on estimated surface energies, were 0.27 J/m² off (root mean square), but the 24 of a metal on a carbide, nitride or boride, mostly measured as liquid drops and then raised by 28% (the median by which the solid metals' calculated surface energies exceed their liquids' measured surface tensions), were 1.3 J/m² too high on average, and their differences hardly beat predicting none (1.15 against 1.26 J/m²). The work functions of 41 faces, nearly all of elements, were 0.31 eV off, and 0.11 eV too low on average. Works between other compounds, and the distance, are unchecked. About a fifth of the library was added after this comparison: most of its magnets, ordered alloys and semimetals, every crystal of over 24 atoms, and those with Pr, Nd or a noble gas.", "properties": {"work of separation": {"bar": "missed, with an error in a change of 1.18 J/m², against a bar of 0.45 and 1.44 for predicting no change", "least_change_taken_as_resolved": "1.45 J/m²"}, "contact potential": {"bar": "missed, with an error in a change of 0.41 eV, against a bar of 0.30 and 0.82 for predicting no change", "least_change_taken_as_resolved": "0.45 eV"}}}, "warnings": ["The 4f electrons of Pr are held in the core, as for a trivalent atom, by pslibrary's PAW files with an added f projector that was set by agreement with VASP.", "Nothing tests how far the two crystals would react in time, or whether this interface could be grown. Other faces, endings or oxygen contents can give very different values."], "caution": "Some of these results are doubtful; see the notes after them.", "substrate": {"formula": "Bi2Ru2O7", "space_group": "Fd-3m", "lattice_lengths_A": [10.266, 10.266, 10.266], "face": "(111)", "cells_in_the_ending": 1, "outer_planes_before_relaxing": "O₃, BiRu₃ at 0.5 Å, O₃ at 0.9 Å, O₄ at 2.5 Å", "on_the_relaxed_bare_face": "each element's outermost atom lies at a depth of 0.0 Å for O, 0.2 Å for Bi and 0.5 Å for Ru", "bare_work_function_eV": 3.71}, "film": {"formula": "PrMg2", "space_group": "Fd-3m", "lattice_lengths_A": [8.689, 8.689, 8.689], "face": "(111)", "cells_in_the_ending": 1, "outer_planes_before_relaxing": "Pr, Mg at 0.6 Å, Pr at 1.3 Å", "on_the_relaxed_bare_face": "each element's outermost atom lies at a depth of 0.0 Å for Pr and 0.3 Å for Mg", "note": "The lattice lengths are the unstrained crystal's, and the bare levels the strained film's.", "bare_work_function_eV": 3.27}, "fit": "4 cells of PrMg₂(111) on 3 of Bi₂Ru₂O₇(111), with [1-10] along [1-21], in 136.9 Å² and 204 atoms; the film is strained by +2.3% and +2.3% in the plane and −2.5% along its normal", "values": {"work_of_separation_J_per_m2": 3.56, "shortest_distance_across_A": 1.96, "contact_potential_eV": -0.44}, "standard_errors": {}, "definitions": {"work_of_separation_J_per_m2": "The energy to part the interface into two relaxed slabs, with the film still strained.", "shortest_distance_across_A": "The shortest distance between an atom of the substrate and one of the film.", "contact_potential_eV": "The film's work function less the substrate's, on the bare faces that join."}, "search": ["the learned potential PET-MAD, with D3's dispersion, relaxed 32 placings of 4 pairs of endings, and has a work of separation of 3.13 J/m² for this one", "Bi₂Ru₂O₇ ends, before relaxing and in one cell of its face, in O₃, BiRu₃ at 0.5 Å, O₃ at 0.9 Å, O₄ at 2.5 Å", "PrMg₂ ends, before relaxing and in one cell of its face, in Pr, Mg at 0.6 Å, Pr at 1.3 Å", "the potential has no spin, and was given La in place of Pr"], "other_endings": [], "bonding": "shortest distance across 1.96 Å (Mg–O, the film's atom first); contacts within 1.17 times their covalent radii and 0.7 Å of both atoms' shortest: Mg–O 8.0 per nm² at 1.96–2.42 Å, Pr–O 17.5 per nm² at 2.23–2.81 Å, Mg–Ru 2.2 per nm² at 2.55–2.87 Å, Pr–Ru 7.3 per nm² at 2.80–3.04 Å", "structure": {"cell_A": [[0.0, 12.573, 0.0], [-10.889, -6.287, 0.0], [0.0, 0.0, 38.4]], "symbols": "O O O O Bi Bi Bi Ru O O O O O O O Bi Ru Ru Ru O O O O O O O Bi Bi Bi Ru O O O O O O O Bi Ru Ru Ru O O O O O O O Bi Bi Bi Ru O O O O O O O Bi Ru Ru Ru O O O O O O O Bi Bi Bi Ru O O O O O O O Bi Ru Ru Ru O O O O O O O Bi Bi Bi Ru O O O O O O O Bi Ru Ru Ru O O O O O O O Bi Bi Bi Ru O O O O O O O Bi Ru Ru Ru O O O Mg Mg Mg Pr Mg Pr Mg Mg Mg Pr Mg Pr Mg Mg Mg Pr Mg Pr Mg Mg Mg Pr Mg Pr Mg Mg Mg Pr Mg Pr Mg Mg Mg Pr Mg Pr Mg Mg Mg Pr Mg Pr Mg Mg Mg Pr Mg Pr Mg Mg Mg Pr Mg Pr Mg Mg Mg Pr Mg Pr Mg Mg Mg Pr Mg Pr Mg Mg Mg Pr Mg Pr", "substrate_atoms": 132, "positions_from_the_learned_potential_A": [[-2.23, 1.27, 6.85], [-3.61, 3.83, 7.08], [-5.06, 1.26, 6.92], [-7.08, 4.09, 6.98], [-9.01, 4.96, 7.95], [-5.36, 5.02, 7.94], [-6.9, 2.03, 7.71], [-3.5, 2.0, 7.83], [-3.47, 6.22, 8.66], [-5.18, 2.94, 8.92], [-3.62, 0.51, 9.02], [-2.18, 2.94, 8.98], [-7.26, 2.45, 10.49], [-8.69, 5.0, 10.37], [-5.8, 5.02, 10.4], [-3.6, 6.44, 10.82], [-5.45, 3.15, 10.91], [-9.09, 3.13, 10.9], [-7.25, 6.29, 10.86], [-3.64, 3.69, 11.33], [-2.14, 1.22, 11.39], [-5.14, 1.22, 11.37], [-5.82, 3.3, 12.86], [-7.2, 5.85, 12.81], [-8.75, 3.38, 12.85], [-3.68, 6.28, 13.14], [-1.94, 0.78, 13.75], [-5.61, 1.24, 14.0], [-3.39, 4.16, 13.71], [-7.26, 4.18, 13.89], [-3.56, 2.12, 14.72], [-8.74, 5.04, 14.93], [-7.27, 2.47, 14.94], [-5.78, 5.05, 14.93], [-3.79, 4.45, 16.74], [-1.56, 0.86, 16.56], [-5.74, 1.04, 16.51], [-3.4, 2.12, 16.76], [-8.82, 5.09, 17.02], [-5.72, 5.09, 17.02], [-7.24, 2.4, 17.03], [-7.29, 5.81, 18.18], [-5.84, 3.41, 18.18], [-8.65, 3.36, 18.17], [-5.86, 7.56, 6.85], [-7.24, -2.46, 7.08], [-8.69, 7.55, 6.92], [-10.71, -2.19, 6.98], [-1.75, 4.96, 7.95], [-8.99, -1.26, 7.94], [-10.53, -4.25, 7.71], [-7.13, 8.28, 7.83], [-7.1, -0.07, 8.66], [-8.81, -3.35, 8.92], [-7.25, 6.79, 9.02], [-5.81, -3.35, 8.98], [-0.0, 2.45, 10.49], [-1.43, 5.0, 10.37], [-9.43, -1.27, 10.4], [-7.23, 0.16, 10.82], [-9.08, -3.14, 10.91], [-1.84, 3.13, 10.9], [-10.88, 0.0, 10.86], [-7.27, -2.6, 11.33], [-5.77, 7.51, 11.39], [-8.77, 7.51, 11.37], [-9.42, -2.94, 12.87], [-10.87, -0.44, 12.82], [-1.46, 3.35, 12.85], [-7.25, 0.05, 13.14], [-5.57, 7.08, 13.92], [-9.18, -5.01, 13.76], [-7.0, -2.07, 13.74], [-0.0, 4.19, 13.98], [-7.31, -4.11, 14.73], [-1.57, 4.91, 14.96], [-10.74, -3.8, 14.97], [-9.5, -1.12, 14.97], [-7.21, -1.77, 16.57], [-5.29, 7.07, 16.52], [-9.22, 7.07, 16.73], [-7.37, -3.99, 16.77], [-1.9, 5.27, 16.99], [-9.0, -1.0, 17.0], [-10.88, -4.27, 17.0], [-10.88, -0.27, 17.45], [-9.3, -3.02, 17.48], [-1.59, 3.28, 17.48], [-9.49, 1.27, 6.85], [-10.87, 3.83, 7.08], [-1.43, 7.55, 6.92], [-3.45, 10.38, 6.98], [-5.38, -1.33, 7.95], [-1.73, 11.31, 7.94], [-3.27, 8.32, 7.71], [-10.76, 2.0, 7.83], [-10.73, 6.22, 8.66], [-1.55, 9.23, 8.92], [-10.88, 0.51, 9.02], [-9.44, 2.94, 8.98], [-3.63, 8.74, 10.49], [-5.06, -1.28, 10.37], [-2.17, 11.31, 10.4], [-10.86, -6.13, 10.82], [-1.82, 9.44, 10.91], [-5.47, 9.42, 10.9], [-3.62, 0.0, 10.86], [-0.01, 9.98, 11.33], [-9.4, 1.22, 11.39], [-1.51, 7.51, 11.37], [-2.23, 9.57, 12.86], [-3.54, -0.46, 12.81], [-5.12, -2.86, 12.85], [-10.87, 6.25, 13.14], [-9.24, 0.85, 13.72], [-2.0, 7.56, 13.8], [-10.65, 4.24, 14.0], [-3.64, 10.47, 13.96], [-0.04, 8.32, 14.74], [-5.11, -1.2, 14.94], [-3.67, 8.76, 14.95], [-2.12, 11.3, 14.94], [-10.75, 4.47, 16.49], [-8.76, 1.05, 16.77], [-2.11, 7.21, 16.55], [-0.1, 8.16, 16.78], [-5.41, -1.04, 17.04], [-1.81, 11.51, 17.04], [-3.65, 8.39, 17.05], [-3.58, -0.3, 17.81], [-2.09, 9.55, 17.78], [-5.2, -2.97, 17.8], [-2.74, 8.91, 31.55], [-5.45, -2.1, 31.55], [-2.73, -0.53, 31.55], [-5.45, 1.04, 29.81], [-3.63, 10.48, 29.13], [-7.26, -2.09, 28.59], [-4.53, -0.52, 26.69], [-7.26, 1.05, 26.69], [-4.54, 8.91, 26.69], [-7.26, -2.09, 24.92], [-5.44, 1.05, 24.24], [-3.63, -2.1, 23.58], [-6.4, 2.63, 21.89], [-3.56, 1.07, 21.78], [-6.36, -0.56, 21.76], [-3.63, 10.47, 19.31], [-1.64, 0.86, 18.96], [-5.43, 1.05, 18.86], [-2.74, 2.62, 31.55], [-5.45, 4.19, 31.55], [-2.73, 5.76, 31.55], [-5.45, 7.33, 29.81], [-3.63, 4.19, 29.13], [-7.26, 4.19, 28.59], [-4.53, 5.76, 26.69], [-7.26, 7.33, 26.69], [-4.54, 2.62, 26.69], [-7.26, 4.19, 24.92], [-5.44, 7.34, 24.24], [-3.61, 4.18, 23.55], [-6.41, -3.62, 21.78], [-3.59, 7.34, 21.77], [-6.33, 5.71, 21.9], [-3.68, 4.24, 19.16], [-2.07, 7.25, 18.97], [-5.45, 7.34, 18.87], [-8.18, 5.76, 31.55], [-0.0, 1.05, 31.55], [-8.18, -3.67, 31.55], [-0.01, 4.19, 29.81], [-9.08, 7.33, 29.13], [-1.82, 1.05, 28.59], [-9.98, -3.67, 26.69], [-1.82, 4.19, 26.69], [-9.98, 5.76, 26.69], [-1.81, 1.05, 24.92], [-10.89, -2.09, 24.24], [-9.08, -5.21, 23.55], [-0.95, 5.8, 21.78], [-9.01, -2.08, 21.79], [-0.92, 2.56, 21.78], [-9.09, 7.28, 19.15], [-7.2, -1.83, 18.97], [-10.88, -2.08, 18.91], [-8.18, -0.52, 31.55], [-0.0, 7.33, 31.55], [-8.18, 2.61, 31.55], [-0.01, 10.48, 29.81], [-9.08, 1.05, 29.13], [-1.82, 7.34, 28.59], [-9.98, 2.62, 26.69], [-1.82, 10.48, 26.69], [-9.98, -0.52, 26.69], [-1.81, 7.34, 24.92], [-10.89, 4.19, 24.24], [-9.09, 1.03, 23.55], [-0.93, -0.5, 21.76], [-9.04, 4.23, 21.89], [-0.92, 8.83, 21.78], [-9.0, 1.08, 19.18], [-7.26, 4.19, 19.35], [-0.01, 10.47, 18.85]], "relaxed_positions_A": [[-2.23, 1.27, 6.85], [-3.61, 3.83, 7.08], [-5.06, 1.26, 6.92], [-7.08, 4.09, 6.98], [-9.01, 4.96, 7.95], [-5.36, 5.02, 7.94], [-6.9, 2.03, 7.71], [-3.5, 2.0, 7.83], [-3.47, 6.22, 8.66], [-5.18, 2.94, 8.92], [-3.62, 0.51, 9.02], [-2.18, 2.94, 8.98], [-7.26, 2.45, 10.49], [-8.69, 5.0, 10.37], [-5.8, 5.02, 10.4], [-3.6, 6.44, 10.82], [-5.45, 3.15, 10.91], [-9.09, 3.13, 10.9], [-7.25, 6.29, 10.86], [-3.64, 3.69, 11.33], [-2.14, 1.22, 11.39], [-5.14, 1.22, 11.37], [-5.75, 3.48, 12.81], [-7.3, 5.9, 12.84], [-8.77, 3.35, 12.83], [-3.47, 6.17, 13.27], [-1.68, 1.15, 13.78], [-5.32, 0.85, 14.0], [-3.73, 4.06, 13.66], [-7.29, 4.16, 13.86], [-3.39, 2.05, 15.03], [-8.93, 5.12, 14.72], [-7.2, 2.35, 14.65], [-5.65, 4.95, 14.91], [-3.82, 4.76, 17.5], [-1.42, 0.58, 17.12], [-5.82, 0.89, 16.4], [-3.25, 1.74, 17.04], [-8.12, 4.84, 16.49], [-5.85, 4.39, 16.79], [-7.34, 2.33, 16.59], [-7.16, 6.05, 19.88], [-5.55, 3.81, 18.99], [-7.85, 2.23, 18.68], [-5.86, 7.56, 6.85], [-7.24, -2.46, 7.08], [-8.69, 7.55, 6.92], [-10.71, -2.19, 6.98], [-1.75, 4.96, 7.95], [-8.99, -1.26, 7.94], [-10.53, -4.25, 7.71], [-7.13, 8.28, 7.83], [-7.1, -0.07, 8.66], [-8.81, -3.35, 8.92], [-7.25, 6.79, 9.02], [-5.81, -3.35, 8.98], [-0.0, 2.45, 10.49], [-1.43, 5.0, 10.37], [-9.43, -1.27, 10.4], [-7.23, 0.16, 10.82], [-9.08, -3.14, 10.91], [-1.84, 3.13, 10.9], [-10.88, 0.0, 10.86], [-7.27, -2.6, 11.33], [-5.77, 7.51, 11.39], [-8.77, 7.51, 11.37], [-9.45, -2.94, 12.8], [-10.88, -0.46, 12.86], [-1.46, 3.3, 12.89], [-7.07, -0.2, 13.21], [-5.29, 7.27, 14.03], [-9.0, -5.32, 13.7], [-7.14, -2.28, 13.7], [0.08, 4.09, 13.95], [-7.28, -4.55, 14.96], [-1.21, 5.14, 15.06], [-10.89, -3.95, 14.94], [-9.34, -1.33, 14.91], [-7.11, -2.22, 16.14], [-4.98, 7.32, 16.41], [-9.06, 6.58, 17.41], [-7.02, -4.25, 16.97], [-2.08, 5.28, 16.8], [-8.5, -1.06, 16.75], [-10.64, -4.46, 17.35], [-11.28, 0.43, 19.76], [-8.95, -3.04, 17.87], [-1.54, 3.11, 17.78], [-9.49, 1.27, 6.85], [-10.87, 3.83, 7.08], [-1.43, 7.55, 6.92], [-3.45, 10.38, 6.98], [-5.38, -1.33, 7.95], [-1.73, 11.31, 7.94], [-3.27, 8.32, 7.71], [-10.76, 2.0, 7.83], [-10.73, 6.22, 8.66], [-1.55, 9.23, 8.92], [-10.88, 0.51, 9.02], [-9.44, 2.94, 8.98], [-3.63, 8.74, 10.49], [-5.06, -1.28, 10.37], [-2.17, 11.31, 10.4], [-10.86, -6.13, 10.82], [-1.82, 9.44, 10.91], [-5.47, 9.42, 10.9], [-3.62, 0.0, 10.86], [-0.01, 9.98, 11.33], [-9.4, 1.22, 11.39], [-1.51, 7.51, 11.37], [-2.22, 9.73, 12.77], [-3.68, -0.44, 12.78], [-5.12, -2.99, 12.87], [-10.85, 6.18, 13.14], [-9.04, 0.87, 13.8], [-1.63, 7.18, 14.04], [-10.89, 4.08, 13.81], [-3.6, 10.49, 13.87], [0.29, 8.27, 14.92], [-5.09, -1.22, 14.87], [-3.6, 8.76, 14.84], [-2.3, 11.48, 14.91], [-11.27, 4.19, 16.23], [-8.49, 0.7, 16.18], [-2.08, 7.21, 16.37], [0.9, 8.79, 16.91], [-5.71, -1.12, 16.98], [-2.26, 10.99, 16.81], [-3.5, 8.63, 16.84], [-3.89, -0.45, 17.59], [-2.11, 9.45, 18.15], [-5.14, -2.99, 17.58], [-2.68, 9.21, 31.56], [-5.4, -1.79, 31.56], [-2.68, -0.23, 31.56], [-5.4, 1.35, 29.81], [-3.58, 10.78, 29.14], [-7.21, -1.79, 28.6], [-4.48, -0.22, 26.69], [-7.21, 1.35, 26.7], [-4.48, 9.21, 26.69], [-7.2, -1.79, 24.92], [-5.39, 1.35, 24.25], [-3.6, -1.82, 23.58], [-6.29, 2.88, 21.95], [-3.53, 1.22, 21.67], [-6.33, -0.27, 21.85], [-3.86, 10.54, 19.34], [-1.35, 1.58, 19.32], [-5.78, 1.27, 18.74], [-2.68, 2.92, 31.56], [-5.4, 4.49, 31.56], [-2.68, 6.06, 31.56], [-5.4, 7.64, 29.81], [-3.58, 4.49, 29.14], [-7.21, 4.5, 28.6], [-4.48, 6.07, 26.69], [-7.21, 7.64, 26.7], [-4.48, 2.92, 26.69], [-7.2, 4.5, 24.92], [-5.39, 7.64, 24.25], [-3.58, 4.53, 23.55], [-6.3, -3.33, 21.75], [-3.65, 7.56, 21.7], [-6.45, 6.03, 21.75], [-3.33, 4.04, 19.65], [-1.64, 7.48, 18.41], [-5.15, 6.45, 18.61], [-8.13, 6.07, 31.56], [0.05, 1.35, 31.56], [-8.12, -3.37, 31.56], [0.04, 4.49, 29.81], [-9.02, 7.64, 29.14], [-1.76, 1.35, 28.6], [-9.93, -3.36, 26.69], [-1.76, 4.49, 26.7], [-9.93, 6.07, 26.69], [-1.76, 1.35, 24.92], [-10.83, -1.79, 24.25], [-9.09, -4.96, 23.7], [-0.96, 6.06, 21.6], [-8.97, -1.88, 21.87], [-0.79, 2.89, 21.91], [-8.83, 7.72, 19.64], [-7.45, -1.72, 19.19], [-10.78, -1.66, 18.53], [-8.13, -0.22, 31.56], [0.05, 7.64, 31.56], [-8.12, 2.92, 31.56], [0.04, 10.78, 29.81], [-9.02, 1.35, 29.14], [-1.76, 7.64, 28.6], [-9.93, 2.92, 26.69], [-1.76, 10.78, 26.7], [-9.93, -0.22, 26.69], [-1.76, 7.64, 24.92], [-10.83, 4.5, 24.25], [-9.01, 1.32, 23.73], [-0.84, -0.2, 21.78], [-9.13, 4.44, 21.84], [-1.01, 9.28, 21.85], [-9.24, 1.34, 20.18], [-7.47, 4.19, 19.16], [0.07, 11.57, 18.26]], "largest_force_eV_per_A": 0.056}, "notes_on_the_results": {"warnings": ["The joined cell has rearranged, moving an atom of O in Bi₂Ru₂O₇ by 2.6 Å and an atom of Pr in PrMg₂ by 1.2 Å, and another search could end elsewhere.", "The crystals have begun to react or mix, and the values include that. These atoms have lost at least half of their shortest bonds to their own crystal, and are bonded to the other: 1 Ru of Bi₂Ru₂O₇ (from O to Mg), 4 O of Bi₂Ru₂O₇ (from Ru to Mg) and 2 O of Bi₂Ru₂O₇ (from Ru to Pr).", "In the joined cell, through much of the slab of Bi₂Ru₂O₇, some distances between neighbours have changed by about 0.4 Å beyond any strain, so it may no longer have the structure that is named."]}, "run_times": ["structure search with the learned potential PET-MAD and D3 (204 atoms): 862 s on 16 vCPUs (AMD EPYC).", "r²SCAN+rVV10 relaxation of a slab in our DFT code, 4 runs (72 to 204 atoms): 42 to 2,548 s each on 16 vCPUs (AMD EPYC, Intel Xeon).", "r²SCAN+rVV10 single point of a slab in our DFT code (204 atoms): 562 s on 60 vCPUs (Intel Xeon).", "r²SCAN+rVV10 single point of a slab in our DFT code, 2 runs (72 to 132 atoms): 66 to 259 s each on 16 vCPUs (AMD EPYC)."]}